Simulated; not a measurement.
{"film": "amorphous In–Zn oxide (In:Zn = 1:2)", "defect": "an oxygen vacancy", "series": "Oxygen vacancies in amorphous In–Zn oxide (In:Zn = 1:2), from site to site", "method": "Plane-wave PAW DFT in our DFT code, at the one k-point (¼, ¼, ¼) and at the film's own fixed lattice. r²SCAN found the structures, with the middle of a smooth cutoff at 330 eV in the searches and then at 540 eV. HSE06, DD-PBE0 and HISS are single points at those structures, at 510 eV. DD-PBE0 has 1/ε∞ = 0.249 of exact exchange, by the film's calculated ε∞, and HISS is a double range-separated hybrid. An even number of electrons was relaxed without spin, and then tested for a lower magnetic state in r²SCAN, but in the hybrids only at saddles with a narrow gap. \"HSE06, relaxed\" is no single point, but has each structure converged again in HSE06. At each charge DFT relaxed starting structures about the site, and for a full shell that stayed there a learned potential proposed more. The lowest form at the site was taken, which needn't be the lowest in the cell. Where hops were searched, it then settled, step by step, into any lower minimum that it reaches with its electrons kept, either over less than 0.2 eV or, if that minimum is no hop away, by a way no higher than its lowest hop. Values are for the settled form unless they say otherwise. A vacancy lies at that O site of the perfect film which is left over when all O are matched to those by the least movement, so it can move while trapped electrons stay on some of the same metals. An ionised one often settles at another site, and its main level then includes that move. Annealing, which wasn't done, would let an ionised one find lower sites and the glass close up further about it, and so raise its levels. A formation energy has the Fermi level at the conduction edge, counts O from ½O₂ and H from ½H₂ at rest, and has Kumagai and Oba's correction for a charge's images. A level (q/q′) is the Fermi level at which those charges tie. Levels are counted from the same method's conduction edge in the perfect cell, with its atoms at rest, so a negative one is in the gap and a positive one in the band. That edge is at Γ, from a 2×2×2 mesh. Electrons that spread over more than a quarter of the atoms are the band's, and give no value. Atoms' shares and charges, lengths and harmonic wavenumbers are r²SCAN's. A free energy adds the ideal gas and three modes for each atom that comes or goes, and no other change in the film's vibrations or edges. To see whether the glass itself had relaxed, each full shell's form was undone, with any missing O put back in the best of up to 25 holes. A form one hop away wasn't, and may include such a gain. It's the end of one of the lowest few hops, and others may end lower. In, Ga and Zn count as bonded to O within 2.65, 2.35 and 2.5 Å, and to H within 2.45, 2.2 and 2.25. A bond to O is broken or made if it passes that by 0.15 Å on both sides. Coordinates are in Å from the O, the vacant site, the H or the middle of two H.", "film's_making": "The film is modelled by 7 cubic, periodic and stoichiometric cells of 156 atoms, with no surface and no hydrogen of their own. A learned potential cooled each from a melt, at 10 K/ps from 1,900 to 700 K, at no pressure. 1 more of this film's cells was dropped for beginning to crystallise. r²SCAN relaxed the cells to zero pressure, though a cube keeps a shear stress of about 1 GPa, and aged them: it put a vacancy (neutral, and +2) or a proton at each O, or a hydride beside each metal atom, relaxed, undid that and relaxed again, and kept any form that was over 0.04 eV lower with no O–O or metal–metal bond. A wider search can still find lower ones. A sputtered or ALD film isn't made so, and its structure may differ.", "known_errors": "At 34 sites r²SCAN's search was repeated with twice the effort and another seed. Of their 60 forms, 49 kept their energy within 0.05 eV. Seven came out lower, by up to 0.4 eV (about 30% of r²SCAN's gap), and four higher, by up to 0.75. Forms in five compositions were relaxed again in cells eight times as large, in r²SCAN at the lower cutoff and with no new search. Some bare vacancies then gave their electrons to the band, and fell by 0.4 to 1.5 eV (30% of r²SCAN's gap or more), so the small cell can hold forms that a film wouldn't. They were all three neutral ones whose filled level lay within 0.3 eV of the conduction edge, three of 13 from there to 0.7, and seven of nine at +1 within 0.6, but none of 13 deeper forms. With electrons kept at the defect, 39 levels moved by 0.05 eV (root mean square; 4% of that gap), and 81 formation energies by 0.06, but 20 others, in which more than five atoms move over 0.5 Å, by 0.18 (15%). At the same structures, 16 r²SCAN levels differed in VASP by 0.04 eV, and 40 formation energies by 0.07 (root mean squares; 3 and 5% of the gap). From each method's conduction edge, 29 levels lay on average 0.57 eV higher in r²SCAN than in the RPA with G₀W₀'s edge, and 0.40 higher in HSE06 (19 and 14% of G₀W₀'s gap). DD-PBE0's and HISS's differed from the RPA's by 2 and 5% of it (root mean squares), though their gaps are 17% wider. Where the ionised vacancy barely stays at its site, how far it settles depends on the search. ", "lab_check": "We found no measured thermodynamic level or formation energy of this defect in an amorphous film, so those and their trends with composition are unchecked. In crystalline ZnO, each method makes the vacancy deep, with no stable +1 charge, as is observed. Its filled level's depth there was 32% (1.0 eV) less than its absorption peak's energy in HSE06, which misses our bar of 0.8 eV, and 9 to 11% less in DD-PBE0 and HISS. With no bar set, 53 neutral vacancies' filled levels in amorphous InGaZnO₄ were compared with the mean optical depths of states in two sorts of transistor, which were put down to vacancies only by comparison with DFT. On average HSE06's were 17 and 31% too shallow, DD-PBE0's 36 and 13% too deep, and HISS's within 15%. HSE06's gap of amorphous InGaZnO₄ is 21% under measured ones, and DD-PBE0's and HISS's are 8 to 9% over.", "cell": {"atoms": "In24 Zn48 O84", "side_Å": 12.48, "film's_density_g/cm³": 6.17}, "site": "cell 5, site 81 (In4), an O that was chosen at random, apart from its cell's others", "that_O_in_the_perfect_film": {"its_metals_(and_how_many_O_each_has)": "In at 2.18 Å (6 O), In at 2.20 Å (6 O), In at 2.22 Å (6 O), In at 2.25 Å (6 O)", "Bader_charge_e": -1.29, "electron's_potential_energy_over_the_mean_at_O_eV": 0.06, "atoms_within_3.5_Å_xyz": "O 0.00 0.00 0.00; In 0.60 -1.48 1.48; In 0.56 -0.13 -2.12; In -0.15 1.80 1.29; In -2.08 -0.82 -0.26; O -1.53 -1.37 1.92; O 1.04 0.24 2.66; O -2.54 1.15 -0.79; O -1.46 -0.88 -2.37; O 1.32 -2.08 -1.89; O 1.98 2.39 0.89; O 2.80 -1.54 0.81; O 2.67 0.69 -1.87; O 0.29 -3.33 0.54; O -2.24 1.56 2.02; O -0.50 3.39 0.02; O -0.32 1.71 -2.97"}, "cell's_gap_eV": {"r²SCAN": 0.97, "HSE06": 2.05, "DD-PBE0": 2.73, "HISS": 2.95, "HSE06, relaxed": 2.1}, "calculated_static_permittivity_in_the_correction": 14.1, "charges": [{"charge": "+2", "starting_structures": "29, of which 3 went to another place or bonding", "has_settled_at_another_O_site": {"its_metals_(and_how_many_O_each_has)": "Zn at 1.99 Å (4 O), In at 2.07 Å (5 O), In at 2.17 Å (6 O), In at 2.32 Å (6 O)", "Bader_charge_e": -1.29, "electron's_potential_energy_over_the_mean_at_O_eV": 0.15}, "from_the_chosen_site_Å": 2.81, "film's_change": {"furthest_move": "O by 2.56 Å", "move_over_0.5_Å": "6 O and 1 Zn", "bonds_broken": "1 In–O and 5 Zn–O", "bonds_made": "5 In–O and 5 Zn–O"}, "atoms_within_3.5_Å_xyz": "In 2.15 -0.13 -0.42; Zn -1.71 1.22 0.70; O 1.61 -0.98 1.54; In -0.46 -1.66 1.75; O 1.29 1.24 -1.81; In -0.70 0.59 -2.38; O -2.37 0.45 -0.95; O -1.55 0.12 2.24; O 1.71 -1.95 -1.28; O -0.76 2.80 0.17; O -0.93 -1.50 -2.45; O 2.46 1.62 0.73; Zn -2.50 -1.53 -1.26; Zn 1.94 0.78 2.45; O -2.32 -2.22 0.52; In 1.32 3.14 -0.64", "formation_energy_eV": {"r²SCAN": 2.68, "HSE06": 2.93, "DD-PBE0": 3.55, "HISS": 4.08, "HSE06, relaxed": 2.98}, "of_which_the_images'_correction_in_r²SCAN_eV": 0.43, "a_lower_form_one_hop_away": {"hop": "the vacancy moves", "barrier_in_r²SCAN_eV": 0.3, "formation_energy_eV": {"r²SCAN": 2.24, "HSE06": 2.57, "DD-PBE0": 3.18, "HISS": 3.88, "HSE06, relaxed": 2.62}}, "formation_energy_at_the_chosen_site,_before_it_settles_eV": {"r²SCAN": 3.25, "HSE06": 3.43, "DD-PBE0": 4.05, "HISS": 4.52, "HSE06, relaxed": 3.45}}, {"charge": "+1", "starting_structures": "1, of which 1 gave electrons to the conduction band", "no_form": "r²SCAN found none here, and the hybrids weren't tried."}, {"charge": "0", "starting_structures": "59, of which 53 gave electrons to the conduction band and 6 went to another place or bonding", "no_form": "r²SCAN found none here, and the hybrids weren't tried."}], "level_(+2/0)_from_the_conduction_edge_eV": "None was found: in r²SCAN no starting structure held further electrons at the defect while that stayed at its site, so there it's a shallow donor.", "notes": ["At charge +2, the film doesn't go back once the defect is undone, but in r²SCAN stays 0.07 eV over where it began."], "note_on_the_runs": "A run of rough relaxations has up to four, with the time of all and the steps of the longest.", "run_times": ["rough r²SCAN relaxations of a search, in our DFT code, 16 runs (155 to 156 atoms): 35 to 256 s each on 8 vCPUs (AMD EPYC).", "relaxations with a learned potential, and not DFT (155 atoms): 7 s on one shared H100.", "rough r²SCAN relaxations of a search, in our DFT code, 25 runs (155 to 156 atoms): 98 to 1,511 s each on 4 vCPUs (AMD EPYC, Intel Xeon).", "r²SCAN relaxation and single point, in our DFT code, 3 runs (155 to 156 atoms): 128 to 249 s each on 8 vCPUs (AMD EPYC, Intel Xeon).", "single points in HSE06, DD-PBE0, HISS, with the search for lower states, in our DFT code, 2 runs (155 atoms): 47 s each on one H100.", "HSE06 relaxation and single point, in our DFT code, 2 runs (155 atoms): 20 to 25 s each on one H100.", "the molecule O₂ in each method, in our DFT code (2 atoms): 65 s on one H200.", "r²SCAN force constants by finite differences, in our DFT code (156 atoms): 264 s on 8 vCPUs (Intel Xeon).", "r²SCAN relaxation and single point, in our DFT code (156 atoms): 11 s on one H200.", "single points in HSE06, DD-PBE0, HISS, with the search for lower states, in our DFT code (156 atoms): 35 s on one H200.", "HSE06 relaxation and single point, in our DFT code (156 atoms): 19 s on one H200.", "single points in r²SCAN, HSE06, DD-PBE0, HISS, with the search for lower states, in our DFT code (156 atoms): 94 s on one H200.", "single points in HSE06, with the search for lower states, in our DFT code (156 atoms): 32 s on one H200."]}